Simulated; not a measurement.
{"formula": "CsGdMo2O8", "space_group": "P2/c", "property": "Bader charges", "method": {"name": "r²SCAN, with Bader's analysis of the density", "program": "our DFT code", "known_error": "In our tests on over 100 crystals, our DFT code's and VASP's mean charges of an element differed by 0.01 e in the median, and by about 0.3 e at most, in perchlorates, where our DFT code's match a calculation with all the electrons."}, "notes": ["Sites are numbered by element in the order of the structure's list, and are given only where an element's atoms differ by 0.05 e or more.", "A Bader charge is not an oxidation state: in a salt it's usually smaller, and in an alloy it also counts how the atoms share the space.", "Our own script averages the atoms' charges, and gives any maximum of the density on a bond between two like atoms of a non-metal or metalloid to those atoms.", "The remaining notes are on the crystal's structure and ground state.", "In a wide-gap oxide of Ti, V, Nb, Ta, Mo or W, the gap in r²SCAN is typically 0 to 15% below the measured edge of absorption, by our tests.", "r²SCAN can choose the wrong magnetic order, or give one to a crystal that really has none."], "caution": "The crystal's structure or ground state is in some doubt; see the notes after the results.", "structure": {"cell": {"a": 9.663, "b": 5.067, "c": 8.094, "beta": 92.84}, "sites": [["Cs", "2e", 0, 0.0563, 0.25], ["Gd", "2f", 0.5, 0.9986, 0.25], ["Mo", "4g", 0.3044, 0.4792, 0.4881], ["O", "4g", 0.1409, 0.3851, 0.9762], ["O", "4g", 0.3134, 0.2656, 0.6625], ["O", "4g", 0.3138, 0.2624, 0.3162], ["O", "4g", 0.4324, 0.2528, 0.9961]], "relaxed_in": "r²SCAN", "starting_structure": "a calculated one from the Materials Project"}, "values": {"mean_charges_e": {"Cs": 0.92, "Gd": 2.27, "Mo": 2.74, "O": -1.08}, "charges_of_unlike_sites_e": {"O1": -0.96, "O2": -1.09, "O3": -1.09, "O4": -1.19}, "mean_basin_volumes_Å3": {"Cs": 37.0, "Gd": 13.9, "Mo": 10.1, "O": 15.8}}, "ground_state": {"method": "r²SCAN", "program": "our DFT code", "energy_above_hull_meV_per_atom": 0, "magnetic_order": "antiferromagnetic", "kind_of_order_is_decided_in_this_method": false}, "notes_on_the_results": {"notes": ["The remaining notes are on the crystal's structure and ground state.", "Learned potentials relaxed some other structures of this formula and put them higher, and DFT didn't calculate them, so one may still be lower.", "The magnetic order is undecided, since the lowest states are too close to rank with confidence."]}, "run_times": {"this_property": ["Our DFT code, r²SCAN single point with Bader charges (24 atoms, 96 k-points, spin-polarised): 97 s on 16 vCPUs (AMD EPYC)."]}}